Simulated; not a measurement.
{"formula": "CrMnFe", "space_group": "P3m1", "property": "magnetic ground state among collinear orders", "method": {"name": "r²SCAN", "program": "dft", "known_error": "On metals of V to Ni other than oxides and halides in our tests, it told rightly whether a magnet has a net moment or is an antiferromagnet in 82 of 96, made strong magnets' net moments 14% too large on average, and gave moments to 13 of 22 that have no magnetic order. Its competing phases and elements may have used any of our builds. Put on one zero, their energies agreed within 0.13 meV per atom in nine of ten, but about one magnetic run in fifty ended in another state."}, "notes": ["The moments are spins alone, and a site's is that within a sphere whose radius is about 0.4 of its atom's shortest bond.", "The polarisation is averaged over about 0.1 eV.", "Moments that are too large can reverse the polarisation's sign, as they do in iron.", "r²SCAN puts the magnetic metals Cr, Fe and Co too low in energy beside many of their compounds, so one that has been made can seem unstable, most of all where that element is among its competing phases.", "In our tests r²SCAN made most magnetic metals' net moments too large, a few by over half. A weak moment can be several times too large, and even a large one may not be real.", "r²SCAN's large moments on Mn made several metals' volumes over 5% too large in our tests."], "caution": "Some of these results are doubtful; see the notes after them.", "values": {"magnetic_order": "ferrimagnetic", "kind_of_order_is_decided_in_this_method": true, "net_moment_μB_per_formula_unit": 3.67, "magnetisation_T": 1.15, "site_moments_μB": {"Cr": -1.97, "Mn": 3.15, "Fe": 2.72}, "spin_polarisation_at_fermi_level_percent": 0, "list_of_orders": [{"order": "the ground state's order (spins opposed in all of the Cr–Fe pairs at 2.47 Å, all of the Cr–Mn pairs at 2.50 Å and none of the Fe–Mn pairs at 2.55 Å)", "energy_meV_per_magnetic_atom": 0}, {"order": "spins opposed in none of the Cr–Fe pairs at 2.47 Å, all of the Cr–Mn pairs at 2.50 Å and none of the Fe–Mn pairs at 2.55 Å (0.9 μB on Fe)", "energy_meV_per_magnetic_atom": 63}, {"order": "spins opposed in 2/3 of the Cr–Fe pairs at 2.47 Å, 2/3 of the Cr–Mn pairs at 2.50 Å and 1/3 of the Fe–Mn pairs at 2.55 Å", "energy_meV_per_magnetic_atom": 133}, {"order": "Cr and Fe opposed to Mn (spins opposed in none of the Cr–Fe pairs at 2.47 Å, all of the Cr–Mn pairs at 2.50 Å and all of the Fe–Mn pairs at 2.55 Å) (2.5 μB on Mn)", "energy_meV_per_magnetic_atom": 266}, {"order": "Cr and Mn opposed to Fe (spins opposed in all of the Cr–Fe pairs at 2.47 Å, none of the Cr–Mn pairs at 2.50 Å and all of the Fe–Mn pairs at 2.55 Å) (2.6 μB on Cr and 1.9 μB on Fe)", "energy_meV_per_magnetic_atom": 389}]}, "structure": {"cell": {"a": 4.072, "c": 2.594}, "sites": [["Cr", "1a", 0, 0, 0], ["Mn", "1b", "1/3", "2/3", 0.3232], ["Fe", "1c", "2/3", "1/3", 0.7022]], "relaxed_in": "r²SCAN", "starting_structure": "a calculated one from the Alexandria database"}, "ground_state": {"method": "r²SCAN", "program": "dft", "energy_above_hull_meV_per_atom": 186}, "notes_on_the_results": {"notes": ["By their coarse meshes of k-points, the list's energies can be several meV off.", "Spins are opposed in all of the Cr–Fe pairs at 2.47 Å and in all of the Cr–Mn pairs at 2.50 Å.", "This is the lowest state found from 21 collinear starts. The list's distances and energies, per Cr or Mn or Fe atom, are from rougher runs with fewer k-points, on the structure relaxed from parallel spins. Some spins of a parallel start turned over by themselves, so there is no relaxed parallel state to compare with. The list leaves out further states, from +134 up."]}}